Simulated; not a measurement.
{"material": "amorphous Si₆₈Al₂₂Ti₁₀ oxide", "family": "silicate glasses and oxynitrides", "design": {"base": "Si", "second": "Ti", "second_percent": 10, "third": "Al", "third_percent": 22, "fourth": null, "fourth_percent": 0, "nitrogen": 0}, "nominal_atomic_percent": {"Al": 7.61, "O": 65.4, "Si": 23.53, "Ti": 3.46}, "method": "One cell of this glass, which learned potentials quenched from the melt and DFT then relaxed. One cell's values scatter about the glass's. Springs kept the hot anions from pairing. So fast a quench leaves more disorder than a real glass has, and the composition may really crystallise or unmix. VASP then calculated the cells in r²SCAN+rVV10 at one k-point, without spin. A cell counts as relaxed if no force is over 0.15 eV/Å. A learned potential proposes how the ions follow a strain or a field, and directions in which it slides are pinned. That can leave one cell's modulus a fifth too high. The moduli are Voigt's averages, an upper bound. Neighbours are counted within 1.32 times the cation's usual distance to its three nearest anions, and their means are over the cations. The mean bond length averages each kind of bond's median. The formation energy is from the elements' crystals and molecules, whose runs had their own cutoff and k-meshes, with no correction. The electrons' responses are plain r²SCAN's. The spectrum is of independent electrons on a finer mesh, with the empty bands raised by HSE06's shift. Tauc's line is fitted where α is 30,000 to 100,000 per cm, and no gap is given where it ends well below the cells' lowest transitions. The index is at 633 nm, from ε∞ in a finite field, with that spectrum's dispersion.", "check_against_measurements": {"summary": "Against measurements on dense films and bulk glasses of oxides and oxynitrides, this method's mean error, and its root-mean-square error in a change, were: density 1% low and 5% (45 cases); Young's modulus 18% low and 21% (29 cases); index 1% high and 3% (34 cases); dielectric constant κ 3% low and 37% (76 cases); Tauc gap 13% low and 23% (31 cases, and 1 with no value). Over amorphous materials of all sorts, they were 1% high and 2% for 50 bond lengths, and 1% high and 13% for 53 coordination numbers. No formation energy or thermal conductivity was compared.", "properties": {"density": {"bar": "met", "least_change_taken_as_resolved": "12%"}, "Young's modulus": {"bar": "missed, with an error in a change of 21% (23% among films), against a bar of 11% and 64% for predicting no change", "least_change_taken_as_resolved": "26%"}, "refractive index": {"bar": "missed, with an error in a change of 4.1% among films, against a bar of 3.5% and 19% for predicting no change", "least_change_taken_as_resolved": "7%"}, "dielectric constant κ": {"bar": "missed, with an error in a change of 37% (45% among films), against a bar of 15% and 90% for predicting no change", "least_change_taken_as_resolved": "57%"}, "Tauc gap": {"bar": "missed, with an error in a change of 23%, against a bar of 9% and 39% for predicting no change", "least_change_taken_as_resolved": "26%"}, "mean bond length": {"bar": "missed, with an error in a change of 2.7% among films, against a bar of 2% and 22% for predicting no change", "least_change_taken_as_resolved": "4%"}, "mean coordination number": {"bar": "missed, with an error in a change of 13% (15% among films), against a bar of 10% and 69% for predicting no change", "least_change_taken_as_resolved": "17%"}}}, "atoms_in_the_cell": {"Al": 8, "O": 68, "Si": 24, "Ti": 4}, "density_g_per_cm3": 2.351, "youngs_modulus_gpa": 67.323, "mean_coordination": 4.028, "mean_bond_length_angstrom": 1.67, "formation_energy_ev_per_atom": -3.008, "static_dielectric_constant": 4.755, "refractive_index": 1.54, "tauc_gap_ev": 4.715, "bulk_modulus_gpa": 41.96, "shear_modulus_gpa": 27.309, "electronic_dielectric_constant": 2.332, "hse06_gap_between_levels_at_gamma_ev": 4.982, "failures": [], "structure_from_the_learned_potential": {"cubic_cell_side_angstrom": 11.536, "positions_angstrom": {"Al": [[9.888, 7.358, 3.929], [0.958, 7.611, 9.724], [5.601, 4.61, 9.772], [3.23, 4.711, 2.39], [1.164, 9.284, 7.666], [8.776, 1.043, 1.983], [0.192, 4.378, 3.518], [0.676, 0.181, 0.737]], "O": [[0.366, 3.965, 5.154], [3.602, 8.771, 1.53], [1.68, 1.538, 0.994], [6.73, 3.4, 10.364], [5.233, 10.536, 3.333], [8.787, 7.576, 10.27], [10.825, 8.826, 3.99], [0.509, 4.046, 7.857], [10.034, 11.014, 8.639], [11.427, 6.267, 9.725], [11.042, 6.078, 3.264], [6.566, 6.049, 10.171], [5.627, 4.886, 8.021], [1.092, 7.681, 1.806], [1.659, 2.734, 9.763], [11.502, 8.948, 6.545], [0.774, 1.529, 3.727], [0.276, 6.188, 6.5], [7.45, 10.248, 7.271], [3.379, 4.861, 4.126], [3.76, 1.784, 10.892], [3.934, 4.185, 9.945], [2.478, 10.357, 7.453], [1.975, 8.124, 11.001], [9.769, 4.542, 6.64], [9.468, 1.482, 3.542], [11.026, 1.801, 8.319], [9.403, 6.935, 5.545], [8.8, 0.944, 6.898], [10.984, 3.285, 2.455], [4.621, 9.014, 5.961], [8.513, 2.205, 0.704], [2.652, 11.227, 3.986], [4.011, 0.575, 1.592], [9.025, 5.092, 10.475], [0.385, 11.066, 5.248], [1.653, 10.262, 1.272], [7.854, 8.972, 0.83], [8.717, 1.711, 9.433], [7.175, 11.436, 4.955], [0.264, 11.445, 10.624], [5.15, 10.201, 8.501], [8.688, 7.204, 2.666], [2.438, 7.579, 5.654], [0.255, 9.205, 9.236], [4.185, 7.749, 3.715], [3.588, 2.11, 8.218], [8.285, 6.147, 8.076], [6.075, 7.568, 1.933], [7.444, 9.274, 3.454], [9.442, 10.304, 5.58], [10.738, 0.66, 1.651], [2.665, 5.255, 6.785], [7.302, 5.508, 5.906], [7.409, 0.072, 2.267], [7.323, 9.654, 9.843], [1.455, 5.044, 2.338], [10.905, 3.656, 10.277], [4.724, 6.27, 5.838], [4.569, 0.605, 6.356], [2.205, 1.51, 5.916], [11.085, 5.72, 0.635], [3.901, 6.114, 1.616], [1.817, 7.572, 8.136], [9.804, 9.81, 10.946], [4.236, 3.302, 6.0], [3.612, 3.22, 1.657], [6.343, 7.936, 7.953]], "Si": [[6.603, 9.478, 8.399], [10.928, 1.756, 2.924], [1.515, 0.562, 4.777], [0.272, 3.001, 9.047], [10.857, 10.418, 9.888], [8.39, 9.025, 10.873], [8.786, 5.812, 6.471], [0.414, 6.24, 1.892], [9.609, 1.01, 8.295], [8.218, 11.137, 6.159], [8.072, 6.257, 9.724], [7.543, 8.216, 2.232], [10.928, 9.759, 5.289], [4.503, 7.468, 2.163], [2.017, 8.713, 0.941], [10.69, 5.23, 10.685], [3.277, 2.744, 9.682], [6.845, 10.78, 3.508], [3.753, 4.798, 5.656], [4.012, 7.712, 5.278], [11.384, 4.612, 6.511], [1.78, 6.618, 6.783], [3.242, 1.862, 0.899], [3.638, 1.907, 6.62]], "Ti": [[3.644, 10.717, 2.57], [8.391, 2.986, 10.677], [4.19, 10.481, 7.011], [6.231, 6.25, 7.182]]}}, "structure_relaxed_by_dft": {"cubic_cell_side_angstrom": 11.529, "positions_angstrom": {"Al": [[9.867, 7.367, 3.932], [0.959, 7.625, 9.69], [5.572, 4.581, 9.759], [3.216, 4.731, 2.392], [1.181, 9.287, 7.628], [8.789, 1.041, 2.013], [0.186, 4.401, 3.514], [0.655, 0.204, 0.718]], "O": [[0.384, 3.953, 5.14], [3.571, 8.786, 1.544], [1.655, 1.567, 0.955], [6.684, 3.368, 10.374], [5.215, 10.533, 3.341], [8.762, 7.536, 10.304], [10.768, 8.861, 3.973], [0.537, 4.059, 7.852], [10.017, 11.019, 8.617], [11.406, 6.289, 9.701], [11.022, 6.095, 3.266], [6.556, 6.005, 10.166], [5.612, 4.869, 8.011], [1.071, 7.707, 1.807], [1.678, 2.615, 9.681], [11.523, 8.921, 6.503], [0.807, 1.505, 3.705], [0.294, 6.185, 6.464], [7.374, 10.25, 7.271], [3.383, 4.862, 4.122], [3.779, 1.76, 10.898], [3.902, 4.152, 9.915], [2.483, 10.367, 7.399], [1.96, 8.132, 10.987], [9.782, 4.54, 6.635], [9.487, 1.479, 3.571], [10.99, 1.832, 8.266], [9.395, 6.943, 5.553], [8.737, 0.955, 6.912], [10.983, 3.291, 2.464], [4.655, 8.983, 5.985], [8.508, 2.23, 0.757], [2.62, 11.143, 4.028], [3.96, 0.598, 1.646], [9.031, 5.041, 10.453], [0.33, 11.099, 5.282], [1.62, 10.279, 1.256], [7.902, 8.997, 0.85], [8.731, 1.721, 9.464], [7.163, 11.432, 4.949], [0.242, 11.472, 10.596], [5.107, 10.16, 8.534], [8.662, 7.185, 2.675], [2.457, 7.566, 5.613], [0.284, 9.229, 9.198], [4.243, 7.758, 3.708], [3.663, 2.052, 8.206], [8.299, 6.141, 8.085], [6.065, 7.602, 1.866], [7.411, 9.255, 3.465], [9.412, 10.279, 5.647], [10.716, 0.668, 1.649], [2.685, 5.259, 6.784], [7.306, 5.497, 5.927], [7.419, 0.063, 2.27], [7.335, 9.647, 9.85], [1.447, 5.072, 2.341], [10.985, 3.667, 10.277], [4.74, 6.258, 5.83], [4.606, 0.583, 6.318], [2.223, 1.496, 5.916], [11.068, 5.737, 0.627], [3.882, 6.134, 1.614], [1.828, 7.581, 8.108], [9.834, 9.764, 10.906], [4.247, 3.291, 5.993], [3.587, 3.243, 1.646], [6.345, 7.911, 8.0]], "Si": [[6.576, 9.465, 8.425], [10.94, 1.759, 2.932], [1.507, 0.545, 4.794], [0.292, 2.987, 9.02], [10.86, 10.421, 9.851], [8.405, 9.009, 10.872], [8.794, 5.81, 6.482], [0.399, 6.261, 1.89], [9.583, 1.025, 8.287], [8.177, 11.131, 6.174], [8.064, 6.219, 9.73], [7.537, 8.217, 2.226], [10.895, 9.767, 5.295], [4.501, 7.488, 2.143], [1.995, 8.735, 0.932], [10.701, 5.228, 10.664], [3.294, 2.684, 9.657], [6.831, 10.771, 3.508], [3.769, 4.79, 5.653], [4.04, 7.701, 5.268], [11.4, 4.608, 6.499], [1.796, 6.621, 6.758], [3.221, 1.875, 0.9], [3.672, 1.881, 6.602]], "Ti": [[3.623, 10.708, 2.594], [8.342, 2.969, 10.711], [4.208, 10.466, 7.005], [6.231, 6.245, 7.193]]}}, "run_times": ["melt and quench on the learned potential PET-MAD-S 1.6 (with VASP's single points, to correct its pressure), 6 runs (96 to 104 atoms): 5,866 to 7,582 s each on 4 vCPUs (AMD EPYC).", "r²SCAN+rVV10 relaxation in VASP, 6 runs (96 to 104 atoms): 248 to 1,477 s each on 16 vCPUs (AMD EPYC, Intel Xeon).", "r²SCAN response to a field in VASP, 4 runs (101 to 104 atoms): 1,064 to 2,141 s each on 16 vCPUs (AMD EPYC, Intel Xeon).", "r²SCAN response to a field in VASP (again, by damped steps, as the Born charges had missed their sum rule), 4 runs (101 to 104 atoms): 1,565 to 2,637 s each on 16 vCPUs (AMD EPYC, Intel Xeon).", "r²SCAN+rVV10 force constants in VASP, 4 runs (101 to 104 atoms): 696 to 888 s each on 16 vCPUs (AMD EPYC, Intel Xeon).", "r²SCAN+rVV10 elastic constants in VASP, 6 runs (96 to 104 atoms): 738 to 1,617 s each on 16 vCPUs (AMD EPYC, Intel Xeon).", "HSE06 levels in VASP, 4 runs (101 to 104 atoms): 206 to 272 s each on 16 vCPUs (AMD EPYC, Intel Xeon).", "r²SCAN optical spectrum in VASP, 4 runs (101 to 104 atoms): 499 to 937 s each on 16 vCPUs (AMD EPYC, Intel Xeon)."]}